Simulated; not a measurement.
{"property": "XPS core-level shifts at a defect", "host": "β-Ga₂O₃", "formula": "Ga2O3", "space_group": "C2/m", "defect": "C on a site of O next to Sn on a site of Ga", "symbol": "C_O–Sn_Ga(-1)", "charge": -1, "series": ["Core-level shifts of C in β-Ga₂O₃", "Core-level shifts of Sn in β-Ga₂O₃", "Core-level shifts of the host's atoms around a guest on a site of O next to Sn on a site of Ga in β-Ga₂O₃"], "method": "Every value is calculated by DFT, and not measured, in the plane-wave PAW program VASP 6.6.1. The cell has 170 sites, on a lattice from r²SCAN in our DFT code, with one mean-value k-point, a cutoff of 410 eV, a finer grid for the density than usual and the PAW files C, Ga_d_GW, O and Sn_d. The start is the lowest state of this charge in an earlier search of many sites, shapes and spins, in r²SCAN and HSE06. Its relaxation is in the meta-GGA r²SCAN, as a closed shell. That state's bonds, charges and core levels are used to choose at most three atoms, within 5.5 Å of the defect. On that structure, r²SCAN, the screened hybrid HSE06 and the GGA PBEsol give each one's binding energy as the difference of two total energies (ΔSCF), without and with a whole core hole. Its electron leaves the cell, the valence electrons relax, and the atoms and the other core electrons are held. The hole has no spin, and there is no spin–orbit coupling. Such an energy holds a constant of the PAW file, so only its shift is given, from a reference in the same supercell. Our own code aligns each cell with the perfect one by its far atoms' core levels, and takes out the potential of a charged defect's images, as Kumagai and Oba's point charges (Phys. Rev. B 89, 195205) in the crystal's calculated static permittivity. Bader charges are from critic2, with the smooth valence density summed in the whole density's basins, so they can differ from all-electron ones. The warm-ups start from neutral atoms' density, which in a charged cell draws a harmless warning from VASP's mixer (BRMIX).", "definitions": "A positive shift is to a higher binding energy. It's that between two peaks of one sample, with one Fermi level, in the limit of few defects. A defect that moves the Fermi level also moves all the peaks together, which isn't counted. A charged defect's own potential is counted, with no screening by free carriers or by a nearby defect of the other sign. The initial-state part is from the Kohn–Sham core level in the ground state, and the screening part is the rest, which is negative where the electrons screen the hole better than at the reference. The final state is the one that an SCF with a closed shell reached, and there are no satellites, widths or intensities. Few atoms lie beside a dilute defect, so a shift doesn't show that its peak could be seen. A small v is a vacancy.", "lab_check": "This method missed its lab check, whose mark was a mean miss of 25%. On 36 shifts of a host's atom with one or two known bonds changed, r²SCAN's mean miss was 0.63 eV, or 56% of the measured shifts' mean size (59% in HSE06 and 52% in PBEsol). Of the 34 that were measured at 0.3 eV or more, it gave 33 the right sign and 1 almost no shift, but it gave the smaller shift of Si–H in silicon the wrong sign. All are lines of O, C, Si, Ge or As, so no metal's line was checked, and none was measured at a lone defect in a bulk crystal. They are of the same bond at a surface, at an interface or in a film, where its strain, screening and charge differ. Our shift was too large in 13 of the 14 where our defect was charged (mostly O–H), and too small in 15 of the 22 where it was neutral. On 6 shifts between two forms of a guest, mostly in heavily doped or implanted samples, r²SCAN's mean miss was 2.55 eV (89%), with every sign right. Most of that miss is from two shifts in SiO₂ between forms of opposite charge, which it made about 2.5 times too large.", "known_error": "In our tests in r²SCAN, a cell about twice as large moved 35 shifts at 16 charged defects by a mean 0.02 eV (1.5% of their mean size) and at most 0.08, and 12 shifts at 6 neutral ones by a mean 0.04 eV (6%) and at most 0.15, at a deep defect in silicon. A cutoff of 600 eV with harder PAW files for the light elements moved 20 shifts by a mean 0.01 eV (0.7%). Like atoms' core levels in the perfect cells differ by up to 0.04 eV, and mostly by under 0.01, so a shift of under 0.1 eV means little. Searching 61 defects again, with three times the random moves, found a lower state at 7 of their 183 stable charges (4%).", "lines": [{"line": "C 1s", "atom": "C1", "which": "the defect's own C", "neighbours_in_r²SCAN": "3 Ga at 1.88 to 1.97 Å and 1 Sn at 2.06 Å", "Bader_charge_in_r²SCAN_e": -1.52, "against": "the line of C_i(+4) in the same crystal", "note": "With the hole in the reference the lowest empty level lies only 0.03 eV in r²SCAN above the highest filled one, at this k-point, and the far atoms feel only part of the charge that they do of a hole in the perfect crystal (50% in r²SCAN). So some charge may have fallen towards that hole, or another final state may lie close by, and this shift is less sure.", "shift_eV": {"r²SCAN": -11.23, "HSE06": -11.72}, "no_value": {"PBEsol": "Its reference gave no value. With the core hole, the far atoms feel about half of the usual charge or less, by a rough test of ours. So unless a filled defect level is only polarised, the valence band may have given the defect much of an electron, leaving a hole spread over the cell, whose energy this cell can't give."}, "agreement_between_methods": "The two methods agree on the sign. They span 0.49 eV, or 4% of their mean size.", "parts_in_r²SCAN_eV": {"initial_state": -9.97, "screening": -1.26}, "alignment_and_images_included_in_r²SCAN_eV": -1.41, "reference_sites_in_r²SCAN": [{"neighbours": "3 O at 1.29 to 1.30 Å", "Bader_charge_e": 2.3}]}, {"line": "Sn 3d", "atom": "Sn2", "which": "the defect's own Sn", "neighbours_in_r²SCAN": "1 C at 2.06 Å and 5 O at 2.06 to 2.21 Å", "Bader_charge_in_r²SCAN_e": 2.3, "against": "the line of Sn_Ga(+1) in the same crystal", "shift_eV": {"r²SCAN": -1.73, "HSE06": -1.79, "PBEsol": -1.64}, "agreement_between_methods": "The three methods agree on the sign. They span 0.15 eV, or 9% of their mean size.", "parts_in_r²SCAN_eV": {"initial_state": -1.5, "screening": -0.23}, "alignment_and_images_included_in_r²SCAN_eV": -0.59, "reference_sites_in_r²SCAN": [{"neighbours": "6 O at 2.02 to 2.10 Å", "Bader_charge_e": 2.56}]}, {"line": "Ga 2p", "atom": "Ga4", "which": "the Ga whose bonds the defect changes most, or one of several such, which is on or near a site of its own, 1.9 Å from the nearest part of the defect", "neighbours_in_r²SCAN": "1 C at 1.93 Å and 5 O at 1.93 to 2.43 Å", "Bader_charge_in_r²SCAN_e": 1.77, "against": "the line of Ga on the same kind of site in the perfect crystal", "shift_eV": {"r²SCAN": -1.05, "HSE06": -1.1, "PBEsol": -0.98}, "shift_from_the_mean_line_of_all_its_sites_eV": {"r²SCAN": -1.09, "HSE06": -1.14, "PBEsol": -1.04}, "agreement_between_methods": "The three methods agree on the sign. They span 0.12 eV, or 12% of their mean size.", "parts_in_r²SCAN_eV": {"initial_state": -0.74, "screening": -0.31}, "alignment_and_images_included_in_r²SCAN_eV": -0.2, "reference_sites_in_r²SCAN": [{"share": 0.5, "neighbours": "4 O at 1.84 to 1.87 Å", "Bader_charge_e": 1.91, "shift_from_the_mean_eV": 0.04}, {"is_this_atom's": true, "share": 0.5, "neighbours": "6 O at 1.94 to 2.08 Å", "Bader_charge_e": 2.0, "shift_from_the_mean_eV": -0.04}]}], "structure_in_r²SCAN": {"shape": "One C lies on a 4-fold site of O, with 3 Ga at 1.88 to 1.97 Å and 1 Sn at 2.06 Å. One Sn lies on a 6-fold site of Ga, with 1 C at 2.06 Å and 5 O at 2.06 to 2.21 Å. Those two atoms are 2.06 Å apart. The site of O that holds C is of kind 1 of 3, which has 4 Ga at 1.87 to 2.07 Å in the perfect crystal. The site of Ga that holds Sn is of kind 2 of 2, which has 6 O at 1.94 to 2.07 Å in the perfect crystal.", "largest_force_eV_per_Å": 0.03, "triplet_above_the_closed_shell_at_this_structure_and_k_point_eV": 2.64, "nearest_and_most_shifted_atoms": {"columns": "atom, x, y and z (Å from the defect's middle), Bader charge (e), and initial-state shift (eV; C 1s, Ga 2p, O 1s and Sn 3d) from its own site in the perfect crystal, or for one of the defect's own atoms from its reference", "rows": ["C1 0.058 0.770 -0.682 -1.52 -9.97", "Sn2 -0.058 -0.770 0.682 +2.30 -1.50", "Ga3 1.439 0.701 -1.950 +1.68 -0.97", "Ga4 -1.690 0.738 -1.505 +1.77 -0.74", "Ga5 -0.059 2.212 0.653 +1.82 -0.87", "O6 -0.351 -2.399 1.909 -1.29 +0.01", "O7 -0.526 0.736 2.040 -1.31 -0.58", "O8 1.972 -0.855 1.163 -1.31 -0.27", "O9 -2.063 -1.056 0.090 -1.33 -0.78", "O10 0.121 -2.475 -0.708 -1.32 -0.23", "O11 -2.024 2.405 0.054 -1.32 -1.07", "O12 -1.500 2.317 -2.605 -1.31 -0.54", "O13 -1.501 -0.909 -2.566 -1.31 -0.51", "O14 1.903 2.229 1.125 -1.30 -0.58", "O15 2.517 2.232 -1.752 -1.30 -0.55", "O16 0.117 3.850 -0.720 -1.31 -0.55"]}, "references": {"C_i(+4)": "One C lies between the sites, with 3 O at 1.29 to 1.30 Å. Of the host's other atoms, these have drawn apart: Ga–O from 1.94 to 2.81 Å and Ga–O from 1.94 to 2.80 Å.", "Sn_Ga(+1)": "One Sn lies on a 6-fold site of Ga, with 6 O at 2.02 to 2.10 Å. The site of Ga that holds Sn is of kind 2 of 2, which has 6 O at 1.94 to 2.07 Å in the perfect crystal."}, "primitive_cell_Å": ["0.0000 3.0398 0.0000", "-1.3888 0.0000 5.6410", "6.1283 -1.5199 0.0022"], "supercell_matrix": [[-2, -2, -1], [-4, 1, 0], [1, -1, -2]], "nearest_image_Å": 12.6}, "run_times": ["r²SCAN relaxation in VASP, with core levels and a triplet's single point, 3 runs (170 to 171 atoms): 1,281 to 2,735 s each on 16 vCPUs (AMD EPYC).", "r²SCAN relaxation of the perfect cell in VASP, with core levels (170 atoms): 1,010 s on 16 vCPUs (AMD EPYC).", "r²SCAN single point in VASP, and its Bader charges in critic2, 4 runs (170 to 171 atoms): 614 to 966 s each on 16 vCPUs (AMD EPYC).", "r²SCAN single points without a core hole and with each, in VASP, from a semilocal warm-up, 5 runs (170 to 171 atoms): 1,402 to 2,211 s each on 16 vCPUs (AMD EPYC).", "HSE06 single point without a core hole, in VASP, from a semilocal warm-up, 4 runs (170 to 171 atoms): 1,818 to 3,447 s each on 16 vCPUs (AMD EPYC, Intel Xeon).", "HSE06 single point with a core hole, in VASP, from a semilocal warm-up, 10 runs (170 to 171 atoms): 2,048 to 4,410 s each on 16 vCPUs (AMD EPYC, Intel Xeon).", "PBEsol single points without a core hole and with each, in VASP, from a semilocal warm-up, 5 runs (170 to 171 atoms): 664 to 772 s each on 16 vCPUs (AMD EPYC, Intel Xeon).", "PBEsol single point without a core hole, in VASP, from a semilocal warm-up (170 atoms): 371 s on 16 vCPUs (AMD EPYC)."]}